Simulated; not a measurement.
{"material": "amorphous SiO₂/largely crystalline HfO₂ with an oxide layer of 50% Ga and 50% In", "family": "dipole layers between amorphous silica and largely crystalline hafnia", "design": {"dopant": "Ga", "codopant": "In", "share": 50}, "added_cations_1e14_per_cm2": {"Ga": 3.63, "In": 3.63}, "method": "Learned potentials made this structure. NEP89 quenched the two films, and PET-MAD relaxed them, and then, with every mass set to 25 u, melted the middle of the stack at 5000 K, held it at 3200 K for 4.5 ps, cooled it to 1400 K in 9 ps and then to 100 K, and relaxed it. r²SCAN at 500 eV (PAW, Γ point, dipole correction) then relaxed it for up to 12 steps, towards 0.12 eV/Å. Atoms tagged 0 stayed where the potentials put them, and those tagged 2 moved as one body. The undoped stacks' and crystalline oxides' values were calculated beforehand in the DFT code, with the same PAW files. A threshold shift is the vacuum step of a blank, which is the same stack with a layer of HfO₂, less this stack's.", "check_against_measurements": "This method missed its check: for six elements, differences between mean shifts were 0.32 V off, where 0.25 was allowed and predicting no change gives 0.44. That supports a large change's direction, and not its size. The other quantities are unchecked. No measured shift was compared for Ga. No measured shift was compared for In.", "limits": "There is no silicon channel, gate metal or fixed charge, and the layer was put at the interface by hand. The potentials have no explicit long-range electrostatics. PET-MAD's energies favour large dipoles more than r²SCAN's do, so it probably exaggerates differences between layers. The slab's free faces can set its gap. The melt's height is fixed by an assumed volume for each oxide, which the added thickness mostly repeats.", "note": "This is one small glass. Its step scatters from glass to glass by 0.6 to 1.2 V, depending on the layer, so only the mean of many is a prediction. A state's shares are as the DFT code divides it among the atoms, and another division would give other shares.", "zero_of_the_shifts": "The blank only adds HfO₂ to HfO₂, which should shift nothing, yet its vacuum step lies 0.26 ± 0.05 V from that of the stack with no layer, for an unknown cause. So the zero of these shifts is unsure by about that much, and those from the blank were mostly more negative than the measured ones. This layer's mean shift is negative from the blank and positive from the stack with no layer, so the calculation doesn't show which way it moves a threshold.", "threshold_shift_of_all_cells_V": {"mean": -0.091, "standard_error": 0.069, "cells": 128, "mean_from_the_stack_with_no_layer": 0.173}, "r2SCAN": {"vacuum_step_hafnia_less_silica_eV": -2.224, "slab_gap_eV": 3.249, "highest_filled_state_shares": {"Si": 0.03, "O": 0.95, "Hf": 0.01, "In": 0.01, "Ga": 0.0}, "lowest_empty_state_shares": {"Si": 0.0, "O": 0.45, "Hf": 0.52, "In": 0.02, "Ga": 0.0}, "threshold_shift_V": 0.082, "largest_force_left_eV_per_angstrom": 0.091, "dopants": {"Ga": {"effective_coordination_number": 4.0, "oxygen_bond_angstrom": 1.856, "share_of_its_oxygens_on_Si": 0.64, "share_of_its_oxygens_on_Hf": 0.36}, "In": {"effective_coordination_number": 4.92, "oxygen_bond_angstrom": 2.142, "share_of_its_oxygens_on_Si": 0.56, "share_of_its_oxygens_on_Hf": 0.44}}, "Si_O_Si_bridges": 39, "oxygens_on_one_Si": 18, "O_O_bonds": 0}, "structure_from_the_learned_potentials": {"cell_angstrom": [10.5, 10.5, 29.0], "elements": "Si Si O O O Si O Si Si O O Si O O Si O O O O O O Si O O Si Si Si Si O O O Si O O O O Si O Si O O O O O Si O O O Si O O Si O Si O O Si O O O Si O Si O O O O O Si O Si O Hf O Hf O O O O O O O O O Hf Hf Hf Hf O O O O O O O Hf Hf Hf O O O O O Hf Hf O O O O Hf O Hf O O O Hf O Hf Hf O Hf O O Hf O O O O Hf Hf Hf O Hf O O O O O Hf O Hf O O O O O O O O O In In Ga O O In O In O O Ga O Ga Ga", "tags": "11010011101110000100101101000010011000100000001101111100010111110011101111111111112121212122211211222122222122221212212212121221212111212111122211111111111111111111", "positions_angstrom": [[7.666, 4.804, 17.781], [5.756, 7.511, 9.688], [6.332, 1.3, 5.291], [2.348, 2.926, 13.669], [5.314, 8.679, 8.498], [4.929, 1.329, 6.144], [5.531, 2.667, 9.674], [6.942, 3.401, 10.198], [2.806, 7.458, 13.236], [9.841, 3.925, 7.018], [2.676, 0.366, 13.103], [9.152, 9.897, 13.022], [2.422, 8.446, 14.474], [1.359, 10.039, 5.537], [8.41, 9.022, 7.485], [3.289, 8.158, 5.718], [5.456, 6.79, 6.514], [8.081, 5.915, 13.149], [3.045, 9.826, 7.73], [9.927, 9.384, 7.056], [4.468, 6.552, 10.099], [8.284, 3.799, 7.479], [2.754, 1.784, 9.36], [10.349, 9.858, 14.165], [10.483, 0.13, 6.182], [0.944, 6.942, 10.799], [7.74, 1.018, 6.065], [6.879, 6.454, 7.208], [4.402, 2.863, 6.224], [0.426, 1.409, 7.052], [0.248, 0.262, 9.586], [3.821, 6.833, 6.497], [3.861, 0.31, 5.454], [1.218, 1.845, 11.46], [6.53, 4.59, 11.204], [8.003, 7.577, 6.88], [0.567, 2.962, 7.444], [3.082, 6.84, 7.975], [1.16, 1.641, 9.842], [7.867, 2.301, 7.052], [8.279, 9.181, 9.077], [9.19, 0.723, 5.311], [6.716, 6.516, 8.828], [3.444, 5.372, 5.87], [4.472, 10.071, 8.504], [1.948, 3.514, 6.869], [7.014, 2.875, 13.735], [4.497, 0.154, 10.024], [2.856, 9.693, 6.1], [10.23, 6.21, 11.591], [7.614, 2.261, 11.169], [3.352, 5.836, 9.18], [6.448, 8.04, 11.021], [7.258, 1.605, 12.617], [8.104, 3.951, 9.071], [0.556, 2.949, 9.062], [3.469, 4.04, 6.82], [1.821, 7.668, 11.962], [7.447, 10.14, 6.847], [8.171, 8.755, 13.633], [2.492, 1.888, 12.474], [3.866, 2.203, 11.656], [9.717, 5.859, 13.105], [4.833, 0.472, 15.277], [3.98, 4.497, 8.325], [5.157, 0.792, 7.678], [1.931, 5.854, 10.025], [9.482, 9.533, 11.499], [4.231, 1.774, 10.128], [7.414, 4.981, 6.783], [9.812, 9.411, 9.925], [0.268, 8.067, 9.803], [5.316, 5.873, 20.039], [10.436, 9.194, 16.903], [7.348, 1.738, 19.493], [8.995, 5.433, 18.414], [8.107, 0.327, 18.371], [1.961, 0.747, 15.866], [7.331, 4.787, 16.177], [9.886, 7.971, 19.845], [5.795, 3.194, 20.044], [9.199, 2.679, 20.07], [2.356, 9.621, 23.701], [5.608, 7.867, 20.062], [2.353, 2.936, 22.175], [9.588, 0.581, 17.082], [5.853, 8.185, 22.181], [10.495, 5.984, 19.523], [4.104, 6.782, 21.695], [3.694, 5.708, 19.201], [9.355, 9.617, 23.706], [7.603, 9.304, 21.888], [2.353, 1.56, 23.648], [0.326, 0.304, 18.927], [6.451, 5.723, 18.392], [4.106, 0.271, 23.273], [3.626, 1.668, 16.408], [6.674, 2.782, 15.945], [2.354, 6.811, 23.651], [0.604, 9.304, 21.885], [0.607, 6.783, 21.694], [6.066, 0.563, 12.608], [0.604, 4.054, 21.883], [5.854, 2.937, 22.175], [7.605, 0.27, 23.274], [2.351, 4.369, 23.702], [7.602, 6.784, 21.695], [1.035, 4.355, 18.939], [4.103, 1.533, 21.691], [7.604, 5.52, 23.274], [0.606, 1.532, 21.69], [9.354, 2.936, 22.175], [2.114, 4.515, 15.824], [5.855, 4.365, 23.704], [5.628, 0.492, 19.826], [4.103, 5.52, 23.276], [7.605, 1.532, 21.691], [6.362, 10.053, 16.331], [0.605, 5.52, 23.273], [9.354, 6.807, 23.648], [0.784, 8.874, 18.801], [4.104, 4.055, 21.887], [2.54, 8.736, 19.848], [9.354, 8.186, 22.179], [3.455, 0.522, 18.296], [4.107, 9.307, 21.884], [9.354, 1.556, 23.644], [10.29, 4.385, 13.471], [2.355, 8.187, 22.178], [4.436, 9.419, 19.321], [0.605, 0.271, 23.271], [7.656, 8.309, 16.573], [2.54, 5.073, 17.678], [5.673, 1.565, 17.311], [5.853, 9.614, 23.709], [4.277, 7.995, 12.756], [9.355, 4.367, 23.702], [2.37, 2.532, 20.148], [4.152, 2.05, 19.436], [4.758, 3.287, 15.431], [0.508, 2.305, 19.317], [5.855, 1.555, 23.643], [7.605, 4.055, 21.885], [5.851, 6.806, 23.65], [7.86, 0.99, 15.861], [4.162, 6.011, 16.484], [7.534, 3.181, 17.966], [8.625, 0.907, 13.102], [5.2, 8.921, 17.572], [5.617, 5.653, 13.946], [5.91, 7.077, 16.48], [6.459, 7.538, 13.002], [1.645, 10.091, 14.508], [2.802, 5.837, 13.679], [10.339, 6.804, 14.27], [4.601, 9.947, 13.452], [1.198, 6.812, 18.215], [9.358, 8.129, 15.392], [3.456, 3.196, 17.86], [5.793, 8.632, 14.857], [6.785, 4.58, 12.99], [10.372, 2.305, 17.424], [4.105, 5.019, 14.91], [1.441, 4.434, 14.136]]}, "structure_after_r2SCAN": {"cell_angstrom": [10.5, 10.5, 29.0], "elements": "Si Si O O O Si O Si Si O O Si O O Si O O O O O O Si O O Si Si Si Si O O O Si O O O O Si O Si O O O O O Si O O O Si O O Si O Si O O Si O O O Si O Si O O O O O Si O Si O Hf O Hf O O O O O O O O O Hf Hf Hf Hf O O O O O O O Hf Hf Hf O O O O O Hf Hf O O O O Hf O Hf O O O Hf O Hf Hf O Hf O O Hf O O O O Hf Hf Hf O Hf O O O O O Hf O Hf O O O O O O O O O In In Ga O O In O In O O Ga O Ga Ga", "tags": "11010011101110000100101101000010011000100000001101111100010111110011101111111111112121212122211211222122222122221212212212121221212111212111122211111111111111111111", "positions_angstrom": [[7.679, 4.9, 17.494], [5.745, 7.516, 9.666], [6.332, 1.3, 5.291], [2.362, 2.891, 13.62], [5.314, 8.679, 8.498], [4.929, 1.329, 6.144], [5.533, 2.641, 9.599], [6.916, 3.407, 10.127], [2.796, 7.48, 13.073], [9.841, 3.925, 7.018], [2.696, 0.343, 12.989], [9.187, 9.92, 12.926], [2.365, 8.384, 14.358], [1.359, 10.039, 5.537], [8.41, 9.022, 7.485], [3.289, 8.158, 5.718], [5.456, 6.79, 6.514], [8.085, 5.936, 12.985], [3.045, 9.826, 7.73], [9.927, 9.384, 7.056], [4.466, 6.557, 10.091], [8.284, 3.799, 7.479], [2.755, 1.777, 9.31], [10.352, 9.912, 14.098], [10.483, 0.13, 6.182], [0.943, 6.956, 10.67], [7.74, 1.018, 6.065], [6.879, 6.454, 7.208], [4.402, 2.863, 6.224], [0.426, 1.409, 7.052], [0.255, 0.262, 9.538], [3.821, 6.833, 6.497], [3.861, 0.31, 5.454], [1.219, 1.843, 11.415], [6.43, 4.582, 11.109], [8.003, 7.577, 6.88], [0.567, 2.962, 7.444], [3.082, 6.84, 7.975], [1.166, 1.629, 9.801], [7.867, 2.301, 7.052], [8.279, 9.181, 9.077], [9.19, 0.723, 5.311], [6.716, 6.516, 8.828], [3.444, 5.372, 5.87], [4.472, 10.071, 8.504], [1.948, 3.514, 6.869], [7.071, 2.921, 13.594], [4.484, 0.151, 10.026], [2.856, 9.693, 6.1], [10.217, 6.246, 11.45], [7.657, 2.298, 11.064], [3.362, 5.829, 9.169], [6.447, 8.098, 10.968], [7.329, 1.644, 12.503], [8.104, 3.951, 9.071], [0.556, 2.949, 9.062], [3.469, 4.04, 6.82], [1.809, 7.724, 11.81], [7.447, 10.14, 6.847], [8.187, 8.801, 13.54], [2.502, 1.875, 12.402], [3.872, 2.226, 11.596], [9.715, 5.859, 12.948], [4.848, 0.542, 15.1], [3.98, 4.497, 8.325], [5.157, 0.792, 7.678], [1.927, 5.82, 9.978], [9.569, 9.48, 11.443], [4.23, 1.778, 10.071], [7.414, 4.981, 6.783], [9.837, 9.402, 9.857], [0.284, 8.067, 9.657], [5.317, 5.929, 19.77], [10.43, 9.218, 16.717], [7.331, 1.795, 19.178], [8.997, 5.55, 18.118], [8.14, 0.41, 18.061], [1.917, 0.765, 15.704], [7.369, 4.86, 15.896], [9.825, 8.056, 19.61], [5.784, 3.282, 19.764], [9.181, 2.758, 19.782], [2.339, 9.696, 23.407], [5.586, 7.934, 19.784], [2.336, 3.012, 21.881], [9.649, 0.66, 16.757], [5.836, 8.261, 21.887], [10.472, 6.074, 19.275], [4.087, 6.858, 21.401], [3.701, 5.758, 18.942], [9.338, 9.692, 23.411], [7.586, 9.38, 21.594], [2.336, 1.636, 23.354], [0.328, 0.415, 18.632], [6.442, 5.795, 18.113], [4.089, 0.347, 22.978], [3.59, 1.738, 16.142], [6.684, 2.85, 15.734], [2.337, 6.886, 23.356], [0.587, 9.379, 21.591], [0.59, 6.858, 21.4], [6.14, 0.604, 12.499], [0.587, 4.129, 21.588], [5.837, 3.013, 21.881], [7.588, 0.345, 22.98], [2.334, 4.444, 23.408], [7.585, 6.86, 21.4], [1.007, 4.456, 18.687], [4.086, 1.608, 21.397], [7.587, 5.596, 22.98], [0.589, 1.608, 21.395], [9.337, 3.012, 21.881], [2.095, 4.599, 15.604], [5.838, 4.441, 23.41], [5.622, 0.561, 19.569], [4.086, 5.596, 22.982], [7.588, 1.608, 21.396], [6.403, 10.122, 16.145], [0.588, 5.595, 22.979], [9.337, 6.883, 23.354], [0.74, 8.97, 18.6], [4.087, 4.13, 21.593], [2.513, 8.809, 19.615], [9.337, 8.262, 21.885], [3.449, 0.602, 18.043], [4.09, 9.382, 21.59], [9.337, 1.632, 23.35], [10.29, 4.374, 13.272], [2.338, 8.262, 21.884], [4.414, 9.508, 19.077], [0.588, 0.347, 22.977], [7.642, 8.354, 16.411], [2.508, 5.176, 17.43], [5.694, 1.66, 17.131], [5.836, 9.69, 23.415], [4.261, 8.044, 12.632], [9.338, 4.442, 23.408], [2.352, 2.629, 19.864], [4.138, 2.145, 19.148], [4.772, 3.364, 15.218], [0.485, 2.408, 19.016], [5.838, 1.63, 23.348], [7.588, 4.13, 21.591], [5.834, 6.881, 23.356], [7.865, 1.057, 15.617], [4.122, 6.102, 16.26], [7.543, 3.287, 17.717], [8.704, 0.944, 12.948], [5.174, 9.003, 17.344], [5.626, 5.718, 13.806], [5.869, 7.162, 16.295], [6.484, 7.568, 12.913], [1.663, 10.051, 14.387], [2.81, 5.839, 13.437], [10.334, 6.779, 14.135], [4.642, 9.995, 13.256], [1.186, 6.913, 17.992], [9.358, 8.106, 15.261], [3.415, 3.267, 17.586], [5.799, 8.706, 14.681], [6.78, 4.623, 12.863], [10.357, 2.413, 17.128], [4.094, 5.076, 14.707], [1.441, 4.449, 13.924]]}, "run_times": ["melt and quench of 2 cells with the learned potential PET-MAD, 64 runs (164 atoms): 2,065 to 4,685 s each on 4 vCPUs (AMD EPYC, Intel Xeon).", "r²SCAN relaxation, 128 runs (164 atoms): 97 to 764 s each on 16 vCPUs (AMD EPYC, Intel Xeon).", "HSE06 single point, 4 runs (164 atoms): 404 to 773 s each on 16 vCPUs (AMD EPYC, Intel Xeon)."]}